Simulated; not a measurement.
{"formula": "Mg7Zn", "space_group": "I4/mmm", "property": "Bader charges", "method": {"name": "r²SCAN, with Bader's analysis of the density", "program": "our DFT code", "known_error": "In our tests on over 100 crystals, our DFT code's and VASP's mean charges of an element differed by 0.01 e in the median, and by about 0.3 e at most, in perchlorates, where our DFT code's match a calculation with all the electrons."}, "notes": ["Sites are numbered by element in the order of the structure's list, and are given only where an element's atoms differ by 0.05 e or more.", "A Bader charge is not an oxidation state: in a salt it's usually smaller, and in an alloy it also counts how the atoms share the space.", "Our own script averages the atoms' charges, and gives any maximum of the density on a bond between two like atoms of a non-metal or metalloid to those atoms.", "Electrons between the atoms, as in an electride, count as an atom's unless the density has a maximum there."], "structure": {"cell": {"a": 4.448, "c": 17.198}, "sites": [["Mg", "2a", 0, 0, 0], ["Mg", "4e", 0, 0, 0.2486], ["Mg", "8g", 0, 0.5, 0.1182], ["Zn", "2b", 0, 0, 0.5]], "relaxed_in": "r²SCAN", "starting_structure": "a calculated one from the Alexandria database"}, "values": {"mean_charges_e": {"Mg": 0.45, "Zn": -3.12}, "charges_of_unlike_sites_e": {"Mg1": 0.46, "Mg2": 0.06, "Mg3": 0.64}, "mean_basin_volumes_Å3": {"Mg": 17.6, "Zn": 46.8}}, "ground_state": {"method": "r²SCAN", "program": "our DFT code", "energy_above_hull_meV_per_atom": 43, "magnetic_order": "none"}, "run_times": {"this_property": ["Our DFT code, r²SCAN single point with Bader charges (8 atoms, 512 k-points): 24 s on 4 vCPUs (AMD EPYC)."]}}